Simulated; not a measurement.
{"formula": "Tl4MgBr6", "space_group": "P4/mnc", "property": "electric field gradients and quadrupole couplings", "method": {"name": "r²SCAN+rVV10", "program": "dft", "known_error": "In our tests on 74 crystals, 83 quadrupole couplings of various elements lay typically 10% from the measured ones, and within 25% four times in five, though small ones can be far off."}, "notes": ["The gradients are for atoms at rest. Vzz is the tensor's principal value of largest size. A coupling is the size of eQVzz/h, for the isotope's tabulated quadrupole moment Q (Stone, IAEA, INDC(NDS)-0833, 2021). A site's number counts its element's sites in the structure's order.", "Spin–orbit coupling is left out, which can move the gradients at and beside Tl. In our tests it moved some heavy elements' by next to nothing, and Bi's in Bi₂Se₃ by over half.", "We haven't compared a gradient at Tl with measurement, so the known error doesn't cover it.", "The remaining notes are on the crystal's structure and ground state.", "Without spin–orbit coupling, the gap in r²SCAN+rVV10 of a halide of Tl or Pb is typically about 10% too narrow.", "With spin–orbit coupling a gap in r²SCAN+rVV10 is usually too narrow, so it needn't be nearer the real one than the gap without."], "caution": "Some of these results are doubtful; see the notes after them.", "structure": {"cell": {"a": 8.535, "c": 9.292}, "sites": [["Tl", "8g", 0.1454, 0.6454, 0.25], ["Mg", "2a", 0, 0, 0], ["Br", "4e", 0, 0, 0.2823], ["Br", "8h", 0.1374, 0.2924, 0]], "relaxed_in": "r²SCAN+rVV10", "starting_structure": "a guess, made by putting other elements into another crystal's structure, and relaxing or resizing it with learned potentials"}, "values": {"sites": {"Tl": {"Vzz_1e21_V_per_m2": -4.82, "asymmetry": 0.94}, "Mg": {"Vzz_1e21_V_per_m2": -1.04, "asymmetry": 0.0, "isotope": "25Mg", "quadrupole_coupling_size_MHz": 4.99, "highest_NQR_line_MHz": 1.5}, "Br1": {"Vzz_1e21_V_per_m2": 2.53, "asymmetry": 0.0, "Vzz_axis": "along c (towards a neighbouring Mg)", "isotope": "79Br", "quadrupole_coupling_size_MHz": 18.9, "highest_NQR_line_MHz": 9.43}, "Br2": {"Vzz_1e21_V_per_m2": 2.87, "asymmetry": 0.86, "Vzz_axis": "at right angles to c", "isotope": "79Br", "quadrupole_coupling_size_MHz": 21.4, "highest_NQR_line_MHz": 12.0}}}, "ground_state": {"method": "r²SCAN+rVV10", "program": "dft", "energy_above_hull_meV_per_atom": 5, "magnetic_order": "none"}, "notes_on_the_results": {"notes": ["By Löwdin's projections, Br1's p orbital along the axis of Vzz holds 1.87 electrons, and the two across it 1.80 each on average; Br2's p orbital along the axis of Vzz holds 1.85 electrons, and the two across it 1.80 each on average. These counts move charge from anions to cations, so they compare only between sites with like neighbours, and to about 0.03 electron. In our tests an imbalance of under 0.2 electron followed the gradient poorly.", "Where the asymmetry is near 1, Vzz's sign and axis say little."]}, "run_times": {"this_property": ["r²SCAN+rVV10 single point with electric field gradients (22 atoms, 54 k-points): 36 s on 4 vCPUs (Intel Xeon).", "r²SCAN+rVV10 single point (22 atoms, 54 k-points): 45 s on 4 vCPUs (Intel Xeon).", "Together these used 5.4 vCPU-minutes."]}}